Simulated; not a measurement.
{"material": "TiCo₂ on GaN(0001)", "family": "contacts to nitride semiconductors", "design": {"semiconductor": "GaN", "face": "(0001)", "contact": "TiCo2"}, "name": "TiCo₂ on GaN(0001)", "semiconductor": "GaN", "semiconductor_face": "(0001)", "contact": "TiCo2", "contact_structure": "relaxed from COD 1525441", "contact_space_group": "Fd-3m", "spin": "collinear, started from parallel moments", "terminating_element": null, "segregated_element": null, "method": "Periodic cells of alternating semiconductor and contact, each with two interfaces and its own orientation of the contact, which takes the strain. The learned potential PET-MAD chose each cell's endings and arrangement. Our DFT code then relaxed all but the semiconductor's middle in r²SCAN (PAW, 480 eV). A barrier joins r²SCAN's Fermi level to the bulk's HSE06 band edges through the electrostatic potential in that middle, with spin–orbit coupling in the valence edge. It is the named face's, and the interface energy is the mean of that face's and the opposite one's. The interface energy is against the bulk semiconductor and the strained contact, whose strain energy is r²SCAN's, at the chemical potentials given, which are in the middle of any range that is left free, and against the pure element for any added atoms. What any stress in that crystal adds to their difference is taken out. The comparison with measurements doesn't test that strain energy. The interface energy with no reservoir has each cell at the potentials that favour it least, of those that the two crystals allow. A relaxation has settled once its forces are under 0.12 eV/Å and the next step promises under 0.03 eV, or once they are under 0.35 eV/Å and two steps have gained under 0.03 eV.", "check_against_measurements": {"summary": "This method failed its comparison with measurements on such contacts. Against published electron barriers of 13 contacts on GaN and AlN, it was 1.16 eV off (root mean square), though studies of n-type and p-type layers differ by more than that among themselves. Within one study, the difference between two contacts was 1.00 eV off, which is worse than the 0.42 eV of predicting none. AlGaN₂, BN, most compounds and interface energies are unchecked. That comparison came before the search was made to favour stoichiometric faces, and a rerun of most of its cases was still worse than predicting none. The calculated gaps of GaN and AlN are 3.15 and 5.61 eV, against a measured 3.43 (Liu et al., MRS Proceedings) and 6.02 (Physical Review B 82, 075208, 2010). So these values are this method's, and aren't known to be a real contact's.", "properties": {}}, "notes": ["with one cell, the barrier is that of the arrangement found, and another search could give a different one", "on this polar face the barrier is rough, as the potential's slope in the semiconductor's middle is followed in a straight line to the face", "every interface is clean and at 0 K; the search lets the outer 3 to 4 Å of each crystal mix, which for a reactive metal can take up most or all of the contact, as that may be only 11 Å thick", "the search is short and can miss the lowest arrangement, and the barriers have no image lowering or band bending", "the k-mesh is shifted to leave out the zone's centre, so states at a band's very edge aren't sampled; a negative barrier means that the Fermi level lies in the band, and its size is rough", "VASP supplied the band edges' small steps from the k-mesh to the true extrema, and the spin–orbit shift", "in choosing the cells, any more or less N than a stoichiometric face has was priced at whichever end of the semiconductor's range of chemical potentials favours it least", "the search could add or remove outer atoms, so the element that meets the contact needn't be the one that usually ends this face"], "caution": "Some of these results are doubtful; see the notes after them.", "electron_barrier_eV": 0.78, "hole_barrier_eV": 2.38, "hse06_band_gap_eV": 3.15, "interface_energy_J_per_m2": 0.78, "interface_energy_with_no_reservoir_J_per_m2": 1.68, "values_are": "means over the cells", "cells_without_a_result": 0, "barrier_standard_error_eV": 0.27, "barrier_standard_error_is": "from the 0.27 eV by which such a contact's cells usually scatter", "chemical_potentials_against_the_elements_eV": {"Ga": -0.65, "N": -0.65, "Ti": -0.37, "Co": -0.19}, "cells": [{"contact_face": "(111)", "contact_strains_percent": [3.0, 3.0], "area_angstrom2": 61.6, "formula": "Co39Ga56N63Ti26", "electron_barrier_eV": 0.78, "hole_barrier_eV": 2.38, "interface_energy_J_per_m2": 0.78, "rough_electron_barrier_at_the_opposite_face_eV": 0.24, "depth_of_the_deepest_atom_whose_bonding_differs_from_the_bulks_angstrom": 5.3, "k_mesh": [4, 4, 1], "largest_force_eV_per_angstrom": 0.1, "relaxation_settled": true, "thickest_mixed_layer_angstrom": 1.4, "contact_atoms": 65, "contact_atoms_over_3.6_angstrom_from_the_semiconductors": 37, "structure_from_the_learned_potential": {"lattice_angstrom": [[-1.594, 8.284, 0.0], [-6.377, -5.523, 0.0], [0.436, 2.95, 35.395]], "species": ["Co", "Co", "Co", "Co", "Co", "Co", "Co", "Co", "Co", "Ti", "Ti", "Ti", "Co", "Co", "Co", "Ti", "Ti", "Ti", "N", "N", "N", "N", "N", "N", "N", "Ga", "Ga", "Ga", "Ga", "Ga", "Ga", "Ga", "N", "N", "N", "N", "N", "N", "N", "Ga", "Ga", "Ga", "Ga", "Ga", "Ga", "Ga", "N", "N", "N", "N", "N", "N", "N", "Ga", "Ga", "Ga", "Ga", "Ga", "Ga", "Ga", "N", "N", "N", "N", "N", "N", "N", "Ga", "Ga", "Ga", "Ga", "Ga", "Ga", "Ga", "N", "N", "N", "N", "N", "N", "N", "Ga", "Ga", "Ga", "Ga", "Ga", "Ga", "Ga", "N", "N", "N", "N", "N", "N", "N", "Ga", "Ga", "Ga", "Ga", "Ga", "Ga", "Ga", "N", "N", "N", "N", "N", "N", "N", "Ga", "Ga", "Ga", "Ga", "Ga", "Ga", "Ga", "Ga", "Ga", "Ga", "Ga", "N", "N", "N", "N", "N", "N", "N", "Ga", "Ga", "Ga", "Ti", "Ti", "Ti", "N", "N", "N", "N", "N", "N", "N", "Ti", "Ti", "Co", "Co", "Ti", "Co", "Ti", "Ti", "Co", "Co", "Co", "Co", "Co", "Co", "Co", "Co", "Co", "Ti", "Ti", "Ti", "Co", "Co", "Co", "Ti", "Ti", "Ti", "Co", "Co", "Co", "Co", "Co", "Co", "Co", "Co", "Co", "Ti", "Ti", "Ti", "Co", "Co", "Co", "Ti", "Ti", "Ti"], "cartesian_positions_angstrom": [[-6.11, -2.148, -14.405], [-4.535, 2.286, -14.588], [-2.857, 0.448, -14.468], [-6.191, 4.072, -14.475], [-2.124, 2.828, -14.45], [-3.606, -1.873, -14.55], [-2.908, 6.98, -14.111], [-1.394, 5.031, -14.078], [-6.824, 1.796, -14.121], [-5.463, -0.055, -12.992], [-0.394, 0.855, -13.017], [-3.663, 4.735, -12.993], [-5.275, 3.064, -12.525], [-1.004, 3.045, -12.45], [-3.223, -0.727, -12.498], [-4.737, -2.752, -12.455], [-3.176, 1.813, -12.391], [-1.598, 6.465, -12.119], [-3.115, 5.512, -10.894], [-1.63, 8.235, -10.896], [-6.396, 0.062, -10.896], [-1.652, 2.697, -10.67], [-4.698, 2.745, -10.691], [-3.21, 0.082, -10.716], [-4.776, -2.768, -10.498], [-6.4, -3.737, -10.072], [-1.574, 4.539, -10.069], [-6.319, 1.887, -10.075], [-4.715, 4.601, -10.07], [-4.807, -0.872, -10.081], [-1.657, -0.894, -10.076], [-3.193, 1.841, -9.824], [-1.573, 4.604, -8.139], [-6.382, 1.858, -8.143], [-1.602, -0.932, -8.147], [-6.389, -3.71, -8.126], [-4.744, 4.604, -8.127], [-4.796, -0.889, -8.134], [-3.188, 1.84, -7.973], [-4.779, -2.759, -7.511], [-0.012, -0.008, -7.458], [-6.373, 0.019, -7.458], [-3.17, 5.518, -7.456], [-3.195, -0.032, -7.421], [-1.558, 2.771, -7.422], [-4.805, 2.787, -7.419], [-4.782, -2.761, -5.551], [-6.377, 0.005, -5.524], [-3.187, -0.011, -5.499], [-4.791, 2.767, -5.498], [-0.002, -0.004, -5.523], [-1.584, 2.768, -5.5], [-3.182, 5.523, -5.523], [-6.365, -3.682, -4.864], [-1.59, 4.608, -4.855], [-4.787, -0.928, -4.863], [-6.38, 1.841, -4.855], [-1.59, -0.923, -4.854], [-3.187, 1.842, -4.861], [-4.785, 4.613, -4.864], [-6.377, -3.682, -2.917], [-1.594, 4.602, -2.917], [-4.783, -0.92, -2.917], [-6.377, 1.841, -2.917], [-1.594, -0.92, -2.917], [-3.188, 1.841, -2.917], [-4.783, 4.602, -2.917], [-4.783, -2.761, -2.277], [-6.377, 0.0, -2.277], [-3.188, 0.0, -2.277], [-4.783, 2.761, -2.277], [0.0, 0.0, -2.277], [-1.594, 2.761, -2.277], [-3.188, 5.522, -2.277], [-4.783, -2.761, -0.32], [-6.377, 0.0, -0.32], [-3.188, 0.0, -0.32], [-4.783, 2.761, -0.32], [0.0, 0.0, -0.32], [-1.594, 2.761, -0.32], [-3.188, 5.522, -0.32], [-6.377, -3.682, 0.32], [-1.594, 4.602, 0.32], [-4.783, -0.92, 0.32], [-6.377, 1.841, 0.32], [-1.594, -0.92, 0.32], [-3.188, 1.841, 0.32], [-4.783, 4.602, 0.32], [-6.377, -3.682, 2.277], [-1.594, 4.602, 2.277], [-4.783, -0.92, 2.277], [-6.377, 1.841, 2.277], [-1.594, -0.92, 2.277], [-3.188, 1.841, 2.277], [-4.783, 4.602, 2.277], [-4.783, -2.761, 2.917], [-6.377, 0.0, 2.917], [-3.188, 0.0, 2.917], [-4.783, 2.761, 2.917], [0.0, 0.0, 2.917], [-1.594, 2.761, 2.917], [-3.188, 5.522, 2.917], [-4.721, -2.779, 4.984], [-6.354, -0.05, 4.96], [-3.282, 0.018, 4.809], [-4.866, 2.813, 4.828], [-0.067, 0.043, 4.798], [-1.561, 2.73, 4.964], [-3.11, 5.5, 4.935], [-6.314, -3.72, 5.61], [-1.538, 4.548, 5.65], [-4.752, -0.954, 5.579], [-6.462, 1.841, 5.463], [-1.644, -0.881, 5.41], [-3.265, 1.848, 5.463], [-4.684, 4.595, 5.62], [-2.44, -0.532, 7.588], [-7.317, 2.25, 7.653], [-6.072, -0.381, 8.552], [-4.051, 2.366, 7.64], [-5.976, -3.975, 7.647], [-1.26, 4.308, 7.814], [-4.324, 4.397, 7.688], [-5.602, 1.545, 8.603], [-4.398, -1.194, 7.921], [-0.925, -1.238, 8.663], [-2.539, 1.235, 8.62], [-1.049, 2.483, 8.514], [-4.35, -3.176, 8.465], [-2.784, 5.138, 8.734], [-3.937, 0.433, 9.757], [-1.236, 0.208, 9.961], [-5.899, 2.337, 10.351], [-0.776, 2.232, 10.549], [-4.189, -3.94, 10.498], [-2.597, 4.828, 10.719], [-5.836, -0.196, 10.656], [-4.072, 1.942, 11.027], [-2.839, -0.753, 10.847], [0.178, -0.44, 11.124], [-0.841, 4.107, 11.478], [-4.009, 3.838, 11.638], [-3.8, -2.356, 11.568], [-2.323, 1.895, 11.697], [-1.364, -1.752, 11.795], [-6.862, 0.998, 12.018], [-5.851, -4.083, 11.926], [-4.38, 0.134, 12.292], [-5.15, -2.135, 13.547], [-1.169, 2.89, 13.595], [-3.575, -3.895, 13.608], [-3.527, 2.433, 13.8], [-1.969, 0.666, 13.715], [-6.673, -0.318, 13.904], [-0.28, -1.226, 13.885], [-5.91, 1.958, 13.854], [-2.822, -1.637, 13.777], [-4.366, 0.181, 15.088], [-5.942, -4.429, 14.992], [-2.729, 4.779, 14.73], [-1.709, -0.597, 15.575], [-4.965, 3.166, 15.528], [-6.347, -2.053, 15.49], [-7.046, 1.107, 15.995], [-2.249, 2.064, 15.881], [-3.758, -2.605, 15.88], [-3.034, -0.283, 17.408], [-4.622, -4.858, 17.469], [-1.45, 4.372, 17.097], [-1.489, -2.152, 17.291], [-4.612, 1.572, 17.272], [0.119, 2.474, 17.537], [-0.614, 0.155, 17.48], [-3.795, 3.845, 17.368], [-5.446, -0.733, 17.219], [-6.956, 1.178, 18.783], [-2.188, 1.952, 18.716], [-3.884, -2.568, 18.712], [-4.521, 0.175, 19.123], [-5.918, -4.461, 19.429], [-2.531, 4.766, 19.066], [-1.686, -0.815, 19.576], [-4.786, 3.012, 19.574], [-6.529, -1.634, 19.538]]}, "structure_relaxed_in_r2scan": {"lattice_angstrom": [[-1.594, 8.284, 0.0], [-6.377, -5.523, 0.0], [0.47, 2.926, 35.819]], "species": ["Co", "Co", "Co", "Co", "Co", "Co", "Co", "Co", "Co", "Ti", "Ti", "Ti", "Co", "Co", "Co", "Ti", "Ti", "Ti", "N", "N", "N", "N", "N", "N", "N", "Ga", "Ga", "Ga", "Ga", "Ga", "Ga", "Ga", "N", "N", "N", "N", "N", "N", "N", "Ga", "Ga", "Ga", "Ga", "Ga", "Ga", "Ga", "N", "N", "N", "N", "N", "N", "N", "Ga", "Ga", "Ga", "Ga", "Ga", "Ga", "Ga", "N", "N", "N", "N", "N", "N", "N", "Ga", "Ga", "Ga", "Ga", "Ga", "Ga", "Ga", "N", "N", "N", "N", "N", "N", "N", "Ga", "Ga", "Ga", "Ga", "Ga", "Ga", "Ga", "N", "N", "N", "N", "N", "N", "N", "Ga", "Ga", "Ga", "Ga", "Ga", "Ga", "Ga", "N", "N", "N", "N", "N", "N", "N", "Ga", "Ga", "Ga", "Ga", "Ga", "Ga", "Ga", "Ga", "Ga", "Ga", "Ga", "N", "N", "N", "N", "N", "N", "N", "Ga", "Ga", "Ga", "Ti", "Ti", "Ti", "N", "N", "N", "N", "N", "N", "N", "Ti", "Ti", "Co", "Co", "Ti", "Co", "Ti", "Ti", "Co", "Co", "Co", "Co", "Co", "Co", "Co", "Co", "Co", "Ti", "Ti", "Ti", "Co", "Co", "Co", "Ti", "Ti", "Ti", "Co", "Co", "Co", "Co", "Co", "Co", "Co", "Co", "Co", "Ti", "Ti", "Ti", "Co", "Co", "Co", "Ti", "Ti", "Ti"], "cartesian_positions_angstrom": [[-6.204, -2.33, -14.515], [-4.62, 2.295, -14.562], [-2.972, 0.45, -14.56], [-6.117, 4.125, -14.541], [-2.201, 2.79, -14.524], [-3.784, -1.791, -14.519], [-3.024, 6.867, -14.328], [-1.36, 5.007, -14.347], [-6.962, 1.867, -14.322], [-5.542, -0.094, -13.028], [-0.541, 0.856, -13.076], [-3.646, 4.871, -13.034], [-5.562, 2.984, -12.536], [-1.131, 3.156, -12.507], [-3.058, -0.618, -12.542], [-4.812, -2.782, -12.462], [-3.32, 1.874, -12.412], [-1.525, 6.528, -12.212], [-3.13, 5.533, -10.862], [-1.608, 8.242, -10.84], [-6.41, 0.044, -10.843], [-1.654, 2.721, -10.656], [-4.715, 2.737, -10.698], [-3.2, 0.075, -10.672], [-4.785, -2.767, -10.502], [-6.414, -3.73, -10.093], [-1.591, 4.571, -10.08], [-6.33, 1.867, -10.066], [-4.719, 4.598, -10.108], [-4.804, -0.869, -10.103], [-1.636, -0.905, -10.083], [-3.183, 1.838, -9.85], [-1.582, 4.606, -8.118], [-6.381, 1.85, -8.113], [-1.598, -0.932, -8.122], [-6.392, -3.704, -8.112], [-4.751, 4.6, -8.122], [-4.794, -0.898, -8.117], [-3.189, 1.842, -7.978], [-4.78, -2.763, -7.525], [-0.011, -0.004, -7.463], [-6.374, 0.008, -7.462], [-3.178, 5.516, -7.464], [-3.196, -0.03, -7.437], [-1.565, 2.772, -7.436], [-4.802, 2.785, -7.433], [-4.78, -2.761, -5.542], [-6.376, 0.004, -5.511], [-3.186, -0.008, -5.496], [-4.789, 2.764, -5.494], [-0.002, -0.004, -5.512], [-1.586, 2.766, -5.494], [-3.184, 5.523, -5.512], [-6.366, -3.681, -4.873], [-1.592, 4.607, -4.863], [-4.786, -0.929, -4.872], [-6.381, 1.841, -4.863], [-1.591, -0.924, -4.863], [-3.187, 1.84, -4.869], [-4.786, 4.61, -4.871], [-6.377, -3.682, -2.917], [-1.594, 4.602, -2.917], [-4.783, -0.92, -2.917], [-6.377, 1.841, -2.917], [-1.594, -0.92, -2.917], [-3.188, 1.841, -2.917], [-4.783, 4.602, -2.917], [-4.783, -2.761, -2.277], [-6.377, 0.0, -2.277], [-3.188, 0.0, -2.277], [-4.783, 2.761, -2.277], [0.0, 0.0, -2.277], [-1.594, 2.761, -2.277], [-3.188, 5.522, -2.277], [-4.783, -2.761, -0.32], [-6.377, 0.0, -0.32], [-3.188, 0.0, -0.32], [-4.783, 2.761, -0.32], [0.0, 0.0, -0.32], [-1.594, 2.761, -0.32], [-3.188, 5.522, -0.32], [-6.377, -3.682, 0.32], [-1.594, 4.602, 0.32], [-4.783, -0.92, 0.32], [-6.377, 1.841, 0.32], [-1.594, -0.92, 0.32], [-3.188, 1.841, 0.32], [-4.783, 4.602, 0.32], [-6.377, -3.682, 2.277], [-1.594, 4.602, 2.277], [-4.783, -0.92, 2.277], [-6.377, 1.841, 2.277], [-1.594, -0.92, 2.277], [-3.188, 1.841, 2.277], [-4.783, 4.602, 2.277], [-4.783, -2.761, 2.917], [-6.377, 0.0, 2.917], [-3.188, 0.0, 2.917], [-4.783, 2.761, 2.917], [0.0, 0.0, 2.917], [-1.594, 2.761, 2.917], [-3.188, 5.522, 2.917], [-4.717, -2.788, 4.964], [-6.342, -0.054, 4.94], [-3.266, 0.018, 4.793], [-4.864, 2.804, 4.813], [-0.056, 0.039, 4.788], [-1.559, 2.727, 4.947], [-3.11, 5.498, 4.917], [-6.308, -3.725, 5.607], [-1.53, 4.546, 5.649], [-4.735, -0.962, 5.582], [-6.454, 1.833, 5.477], [-1.63, -0.886, 5.431], [-3.261, 1.845, 5.477], [-4.678, 4.583, 5.618], [-2.478, -0.503, 7.586], [-7.334, 2.286, 7.648], [-6.08, -0.356, 8.526], [-4.068, 2.386, 7.645], [-5.969, -3.958, 7.635], [-1.258, 4.322, 7.772], [-4.318, 4.395, 7.68], [-5.635, 1.591, 8.578], [-4.393, -1.179, 7.889], [-0.925, -1.194, 8.639], [-2.564, 1.259, 8.588], [-1.046, 2.502, 8.523], [-4.344, -3.172, 8.475], [-2.779, 5.172, 8.707], [-3.996, 0.483, 9.767], [-1.275, 0.234, 9.939], [-5.942, 2.395, 10.339], [-0.769, 2.296, 10.523], [-4.194, -3.899, 10.498], [-2.632, 4.875, 10.687], [-5.849, -0.215, 10.619], [-4.105, 2.004, 10.97], [-2.818, -0.595, 10.905], [0.145, -0.382, 11.152], [-0.856, 4.142, 11.419], [-4.023, 3.877, 11.594], [-3.9, -2.305, 11.768], [-2.322, 1.853, 11.867], [-1.373, -1.68, 11.785], [-6.85, 1.035, 12.027], [-5.916, -4.074, 11.903], [-4.417, 0.233, 12.277], [-5.174, -2.081, 13.724], [-1.174, 2.946, 13.723], [-3.594, -3.885, 13.755], [-3.522, 2.5, 13.873], [-1.962, 0.668, 13.853], [-6.737, -0.276, 13.923], [-0.273, -1.175, 13.985], [-5.926, 2.087, 13.851], [-2.81, -1.628, 13.886], [-4.421, 0.215, 15.18], [-5.955, -4.376, 15.102], [-2.761, 4.805, 14.945], [-1.718, -0.708, 15.719], [-4.924, 3.022, 15.689], [-6.481, -1.733, 15.686], [-7.059, 1.095, 16.208], [-2.256, 2.061, 16.116], [-3.814, -2.572, 16.124], [-3.046, -0.253, 17.57], [-4.645, -4.869, 17.613], [-1.446, 4.327, 17.523], [-1.456, -2.117, 17.545], [-4.644, 1.577, 17.55], [0.144, 2.469, 17.636], [-0.635, 0.2, 17.61], [-3.833, 3.869, 17.55], [-5.433, -0.741, 17.545], [-7.026, 1.088, 19.078], [-2.279, 2.02, 19.023], [-3.831, -2.552, 18.991], [-4.396, 0.182, 19.435], [-5.963, -4.434, 19.577], [-2.751, 4.787, 19.424], [-1.702, -0.725, 19.906], [-4.937, 2.97, 19.917], [-6.484, -1.727, 19.894]]}}], "notes_on_the_results": {"notes": ["in cell 1 one or more of the contact's atoms have at least four N neighbours, as in their nitride, which the mixed layer's thickness can miss; the barrier is that of this reacted interface", "in cell 1 the two interfaces together hold much more N than the semiconductor's formula gives, as the search could add and remove atoms; a real contact with less N to draw on could have another barrier", "the search could add or remove atoms at the chemical potentials given, as if from a reservoir, and the interface energy includes what that gained; had the two crystals been their only source, with pure elements left over, the same cells would give 1.68 J/m², or less if those elements reacted in turn", "the learned potential has no spin; in r²SCAN the moments were started parallel, and some may have turned over; no other start was tried, though another order may lie lower, and the real crystal may be antiferromagnetic or nonmagnetic"]}, "run_times": ["structure search with the learned potential PET-MAD (184 atoms): 1,036 s on 16 vCPUs (AMD EPYC).", "r²SCAN relaxation in our DFT code (184 atoms): 2,659 s on 16 vCPUs (AMD EPYC).", "r²SCAN single point in our DFT code (184 atoms): 4,147 s on 60 vCPUs (AMD EPYC).", "r²SCAN relaxation of the bulk contact, strained and unstrained, in our DFT code (6 atoms): 267 s on 4 vCPUs (Intel Xeon)."]}